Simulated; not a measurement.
{"material": "I4/mcm CuAl₂(110) on P3₁12 V₆C₅(10-12)", "family": "joints between two conductors", "design": {"substrate": "V6C5", "film": "CuAl2", "fit": 1}, "method": "One abrupt interface between two stoichiometric slabs in vacuum, at 0 K, with the film strained to the substrate. Indices are on the axes of each space group's standard setting. Each crystal was relaxed beforehand in r²SCAN+rVV10 in VASP. The learned potential PET-MAD ranked its faces and endings, and with D3 chose the arrangement, and but for magnetic metals and some other magnets set the film's thinning and inner displacements and each slab's far face, which DFT holds as they are. r²SCAN+rVV10 in our DFT code (PAW, 480 eV, dipole correction) relaxed up to 6 Å on each side of the interface, and the same atoms of each slab alone, for up to three pairs of endings. The values are those of the pair with the highest work of separation less the cost of its two cuts, which is the potential's less what the bare slabs gain in DFT.", "check_against_measurements": {"summary": "The works were compared with published values for 30 pairs. The 6 pairs of solid elements, whose values rest on estimated surface energies, were 0.27 J/m² off (root mean square), but the 24 of a metal on a carbide, nitride or boride, mostly measured as liquid drops and then raised by 28% (the median by which the solid metals' calculated surface energies exceed their liquids' measured surface tensions), were 1.3 J/m² too high on average, and their differences hardly beat predicting none (1.15 against 1.26 J/m²). The work functions of 41 faces, nearly all of elements, were 0.31 eV off, and 0.11 eV too low on average. Works between other compounds, and the distance, are unchecked. About a fifth of the library was added after this comparison: most of its magnets, ordered alloys and semimetals, every crystal of over 24 atoms, and those with Pr, Nd or a noble gas.", "properties": {"work of separation": {"bar": "missed, with an error in a change of 1.18 J/m², against a bar of 0.45 and 1.44 for predicting no change", "least_change_taken_as_resolved": "1.45 J/m²"}, "contact potential": {"bar": "missed, with an error in a change of 0.41 eV, against a bar of 0.30 and 0.82 for predicting no change", "least_change_taken_as_resolved": "0.45 eV"}}}, "warnings": ["Only those faces of V₆C₅ that have small cells were tried, so it may have one of lower energy.", "Nothing tests how far the two crystals would react in time, or whether this interface could be grown. Other faces, endings or oxygen contents can give very different values."], "caution": "Some of these results are doubtful; see the notes after them.", "substrate": {"formula": "V6C5", "space_group": "P3_112", "lattice_lengths_A": [5.075, 5.075, 14.283], "face": "(10-12)", "cells_in_the_ending": 1, "outer_planes_before_relaxing": "V₅, C₅ at 0.6 Å, V₆ at 1.3 Å, C₆ at 1.9 Å (the cut goes through a plane of V₆, and leaves it partly filled, with V₅)", "on_the_relaxed_bare_face": "each element's outermost atom lies at a depth of 0.0 Å for V and 0.2 Å for C", "bare_work_function_eV": 3.61}, "film": {"formula": "CuAl2", "space_group": "I4/mcm", "lattice_lengths_A": [5.99, 5.99, 4.791], "face": "(110)", "cells_in_the_ending": 1, "outer_planes_before_relaxing": "Al₂, Al at 1.3 Å, Cu₂ at 2.1 Å, Al at 2.9 Å", "on_the_relaxed_bare_face": "each element's outermost atom lies at a depth of 0.0 Å for Al and 2.1 Å for Cu", "note": "The lattice lengths are the unstrained crystal's, and the bare levels the strained film's.", "bare_work_function_eV": 4.52}, "fit": "4 cells of CuAl₂(110) on 1 of V₆C₅(10-12), with [1-1-1] along [1-210], in 85.1 Å² and 204 atoms; the film is strained by +4.5% and +0.3% in the plane and −1.9% along its normal", "values": {"work_of_separation_J_per_m2": 3.38, "shortest_distance_across_A": 2.0, "contact_potential_eV": 0.92}, "standard_errors": {}, "definitions": {"work_of_separation_J_per_m2": "The energy to part the interface into two relaxed slabs, with the film still strained.", "shortest_distance_across_A": "The shortest distance between an atom of the substrate and one of the film.", "contact_potential_eV": "The film's work function less the substrate's, on the bare faces that join."}, "search": ["the learned potential PET-MAD, with D3's dispersion, relaxed 96 placings of 6 pairs of endings, and has a work of separation of 3.57 J/m² for this one", "V₆C₅ ends, before relaxing and in one cell of its face, in V₅, C₅ at 0.6 Å, V₆ at 1.3 Å, C₆ at 1.9 Å (the cut goes through a plane of V₆, and leaves it partly filled, with V₅)", "CuAl₂ ends, before relaxing and in one cell of its face, in Al₂, Al at 1.3 Å, Cu₂ at 2.1 Å, Al at 2.9 Å"], "other_endings": ["in the same DFT with V₆C₅ ending in V, C₄ at 0.5 Å, V₆ at 1.2 Å, C₅ at 1.8 Å (the cut goes through a plane of V₆, and leaves it partly filled, with V), which ranks 0.14 J/m² behind: contact potential +0.36 eV and work of separation 3.29 J/m², with a bare work function of 4.16 eV for V₆C₅ and Al–C nearest across (its joined cell's furthest atom, of Al, moved 2.16 Å; less sure, for a rearranged joined cell)", "in the same DFT with CuAl₂ ending in Al, Cu₂ at 0.8 Å, Al at 1.5 Å, Al₂ at 2.9 Å, which ranks 0.19 J/m² behind: contact potential +0.85 eV and work of separation 3.19 J/m², with a bare work function of 4.46 eV for CuAl₂ and Cu–C nearest across (its joined cell's furthest atom, of Cu, moved 1.59 Å; less sure, for a rearranged joined cell)"], "bonding": "shortest distance across 2.00 Å (Al–C, the film's atom first); contacts within 1.17 times their covalent radii and 0.7 Å of both atoms' shortest: Al–C 8.2 per nm² at 2.00–2.06 Å, Cu–V 4.7 per nm² at 2.37–3.00 Å, Al–V 14.1 per nm² at 2.64–2.91 Å", "structure": {"cell_A": [[5.075, 0.0, 0.0], [0.0, 16.771, 0.0], [0.0, 0.0, 40.32]], "symbols": "V C C C C V V V V V V C C C C C C V V V V V V C C C C C V V V V V V C C C C V V V V V V C C C C C C V V V V V V C C C C C V V V V V V C C C C V V V V V V C C C C C C V V V V V V C C C C C V V V V V V C C C C V V V V V V C C C C C C V V V V V V C C C C C V V V V V Al Cu Cu Al Al Al Al Cu Cu Al Al Al Al Cu Cu Al Al Al Al Cu Cu Al Al Al Al Cu Cu Al Al Al Al Cu Cu Al Al Al Al Cu Cu Al Al Al Al Cu Cu Al Al Al Al Cu Cu Al Al Al Al Cu Cu Al Al Al Al Cu Cu Al Al Al Al Cu Cu Al Al Al", "substrate_atoms": 132, "positions_from_the_learned_potential_A": [[0.49, 8.44, 6.89], [3.14, 4.53, 7.27], [1.43, 15.74, 7.26], [4.12, 7.42, 7.29], [4.91, 10.11, 7.29], [3.3, 9.12, 8.03], [0.73, 0.62, 8.01], [1.62, 3.64, 8.05], [4.14, 11.74, 8.07], [5.0, 14.8, 8.07], [2.62, 6.32, 8.0], [0.01, 2.45, 8.34], [0.82, 5.27, 8.51], [2.51, 10.91, 8.49], [3.42, 13.63, 8.35], [1.59, 8.1, 8.43], [4.2, 16.47, 8.49], [2.46, 15.44, 8.81], [4.14, 4.21, 8.82], [0.94, 9.97, 9.09], [0.03, 6.9, 9.11], [1.85, 12.7, 9.23], [3.51, 1.45, 9.24], [0.01, 11.64, 9.74], [1.73, 0.44, 9.71], [2.54, 3.26, 9.7], [0.86, 14.44, 9.72], [3.4, 6.04, 9.74], [0.92, 2.15, 10.3], [4.3, 13.35, 10.32], [1.83, 5.09, 10.38], [0.15, 16.24, 10.4], [2.37, 7.85, 10.35], [3.3, 10.69, 10.5], [0.81, 6.82, 10.97], [4.24, 1.24, 10.97], [1.67, 9.63, 10.99], [2.55, 12.44, 11.01], [0.79, 11.37, 11.51], [3.24, 3.0, 11.6], [4.16, 5.96, 11.64], [1.57, 14.12, 11.65], [2.48, 0.31, 11.68], [0.06, 8.65, 11.72], [2.55, 4.8, 12.22], [3.37, 7.6, 12.22], [0.01, 13.19, 12.23], [0.87, 15.98, 12.24], [4.22, 10.4, 12.25], [1.68, 2.01, 12.23], [5.01, 1.02, 12.71], [1.62, 6.53, 12.74], [3.5, 12.26, 12.8], [2.6, 9.24, 12.81], [4.29, 15.02, 12.95], [0.91, 3.76, 12.99], [2.54, 13.94, 13.45], [4.25, 2.77, 13.46], [0.0, 5.56, 13.46], [3.39, 16.75, 13.48], [0.86, 8.37, 13.48], [3.45, 4.49, 14.0], [1.76, 15.66, 14.01], [4.36, 7.37, 14.09], [2.67, 1.77, 14.09], [4.94, 10.14, 14.1], [0.78, 13.01, 14.19], [3.36, 9.13, 14.71], [1.69, 3.54, 14.72], [4.22, 11.93, 14.72], [5.07, 14.74, 14.74], [3.32, 13.67, 15.23], [0.71, 5.31, 15.36], [1.63, 8.26, 15.38], [4.11, 16.42, 15.39], [5.0, 2.61, 15.43], [2.61, 10.95, 15.45], [-0.0, 7.1, 15.96], [0.85, 9.9, 15.97], [2.54, 15.49, 15.97], [3.39, 1.52, 15.97], [1.68, 12.7, 15.97], [4.21, 4.32, 15.98], [2.48, 3.33, 16.45], [4.16, 8.83, 16.47], [0.97, 14.56, 16.54], [0.06, 11.54, 16.54], [1.76, 0.55, 16.7], [3.44, 6.06, 16.73], [0.0, 16.26, 17.19], [2.53, 7.86, 17.2], [1.71, 5.07, 17.2], [0.86, 2.3, 17.22], [3.39, 10.67, 17.21], [0.91, 6.78, 17.75], [4.3, 1.2, 17.73], [1.82, 9.66, 17.83], [0.14, 4.07, 17.84], [2.4, 12.42, 17.83], [3.33, 15.34, 17.92], [0.82, 11.42, 18.44], [4.22, 5.84, 18.46], [1.69, 14.24, 18.44], [2.54, 0.29, 18.48], [0.76, 15.99, 18.98], [3.24, 7.62, 19.1], [4.16, 10.53, 19.07], [1.56, 2.0, 19.12], [2.46, 4.9, 19.15], [0.02, 13.26, 19.11], [2.54, 9.4, 19.73], [3.38, 12.21, 19.68], [5.05, 1.06, 19.67], [0.85, 3.82, 19.76], [4.21, 15.02, 19.73], [1.68, 6.61, 19.73], [5.0, 5.61, 20.2], [1.62, 11.16, 20.21], [3.44, 0.14, 20.23], [2.56, 13.92, 20.18], [4.24, 2.85, 20.37], [0.85, 8.37, 20.39], [2.55, 1.79, 21.01], [5.07, 10.16, 20.92], [4.22, 7.39, 20.9], [3.36, 4.57, 20.96], [0.84, 12.97, 20.85], [3.48, 9.13, 21.46], [1.77, 3.5, 21.5], [4.32, 11.93, 21.43], [2.68, 6.34, 21.5], [0.12, 14.72, 21.42], [1.68, 1.07, 33.43], [4.22, 1.07, 33.06], [2.95, 3.16, 33.02], [2.95, 15.74, 32.38], [2.92, 1.69, 30.97], [0.44, 0.44, 30.97], [2.95, 15.74, 29.64], [2.95, 3.16, 28.94], [4.22, 1.07, 28.92], [1.68, 1.07, 28.21], [4.19, 16.47, 27.05], [1.59, 14.89, 26.83], [1.49, 0.47, 25.33], [4.07, 0.99, 25.0], [2.97, 3.17, 24.61], [2.52, 15.5, 22.41], [3.55, 1.67, 22.72], [0.88, 0.78, 21.46], [4.22, 5.26, 33.43], [1.68, 5.26, 33.06], [0.41, 7.35, 33.02], [0.41, 3.16, 32.38], [0.39, 5.88, 30.97], [2.98, 4.63, 30.97], [0.42, 3.16, 29.64], [0.41, 7.36, 28.94], [1.68, 5.26, 28.92], [4.22, 5.26, 28.21], [1.71, 3.82, 26.76], [4.28, 2.59, 26.87], [4.32, 5.08, 25.54], [1.46, 5.09, 23.76], [0.53, 7.07, 24.96], [0.55, 2.81, 24.31], [0.21, 7.03, 22.59], [4.18, 4.47, 22.78], [1.68, 9.45, 33.43], [4.22, 9.45, 33.06], [2.95, 11.55, 33.02], [2.95, 7.36, 32.38], [2.92, 10.08, 30.97], [0.44, 8.82, 30.97], [2.95, 7.35, 29.64], [2.95, 11.55, 28.94], [4.22, 9.45, 28.92], [1.68, 9.45, 28.21], [4.24, 7.95, 26.84], [1.87, 6.63, 26.9], [1.87, 9.12, 25.54], [4.45, 9.15, 24.61], [2.58, 12.89, 25.22], [2.95, 7.15, 24.03], [3.15, 10.9, 23.63], [0.97, 9.72, 22.66], [4.22, 13.65, 33.43], [1.68, 13.64, 33.06], [0.41, 15.74, 33.02], [0.41, 11.55, 32.38], [0.39, 14.27, 30.97], [2.98, 13.02, 30.97], [0.42, 11.55, 29.64], [0.41, 15.74, 28.94], [1.68, 13.64, 28.92], [4.22, 13.64, 28.21], [1.31, 12.02, 27.09], [3.87, 10.87, 26.62], [3.49, 15.28, 25.0], [1.1, 14.75, 24.33], [4.77, 16.39, 23.17], [0.59, 11.45, 24.65], [1.73, 12.87, 22.61], [4.24, 13.43, 23.48]], "relaxed_positions_A": [[0.49, 8.44, 6.89], [3.14, 4.53, 7.27], [1.43, 15.74, 7.26], [4.12, 7.42, 7.29], [4.91, 10.11, 7.29], [3.3, 9.12, 8.03], [0.73, 0.62, 8.01], [1.62, 3.64, 8.05], [4.14, 11.74, 8.07], [5.0, 14.8, 8.07], [2.62, 6.32, 8.0], [0.01, 2.45, 8.34], [0.82, 5.27, 8.51], [2.51, 10.91, 8.49], [3.42, 13.63, 8.35], [1.59, 8.1, 8.43], [4.2, 16.47, 8.49], [2.46, 15.44, 8.81], [4.14, 4.21, 8.82], [0.94, 9.97, 9.09], [0.03, 6.9, 9.11], [1.85, 12.7, 9.23], [3.51, 1.45, 9.24], [0.01, 11.64, 9.74], [1.73, 0.44, 9.71], [2.54, 3.26, 9.7], [0.86, 14.44, 9.72], [3.4, 6.04, 9.74], [0.92, 2.15, 10.3], [4.3, 13.35, 10.32], [1.83, 5.09, 10.38], [0.15, 16.24, 10.4], [2.37, 7.85, 10.35], [3.3, 10.69, 10.5], [0.81, 6.82, 10.97], [4.24, 1.24, 10.97], [1.67, 9.63, 10.99], [2.55, 12.44, 11.01], [0.79, 11.37, 11.51], [3.24, 3.0, 11.6], [4.16, 5.96, 11.64], [1.57, 14.12, 11.65], [2.48, 0.31, 11.68], [0.06, 8.65, 11.72], [2.55, 4.8, 12.22], [3.37, 7.6, 12.22], [0.01, 13.19, 12.23], [0.87, 15.98, 12.24], [4.22, 10.4, 12.25], [1.68, 2.01, 12.23], [5.01, 1.02, 12.71], [1.62, 6.53, 12.74], [3.5, 12.26, 12.8], [2.6, 9.24, 12.81], [4.29, 15.02, 12.95], [0.91, 3.76, 12.99], [2.54, 13.94, 13.45], [4.25, 2.77, 13.46], [0.0, 5.56, 13.46], [3.39, 16.75, 13.48], [0.86, 8.37, 13.48], [3.45, 4.49, 14.0], [1.76, 15.66, 14.01], [4.36, 7.37, 14.09], [2.67, 1.77, 14.09], [4.94, 10.14, 14.1], [0.78, 13.01, 14.19], [3.36, 9.13, 14.71], [1.69, 3.54, 14.72], [4.22, 11.93, 14.72], [5.07, 14.74, 14.74], [3.32, 13.67, 15.23], [0.71, 5.31, 15.36], [1.63, 8.26, 15.38], [4.11, 16.42, 15.39], [5.0, 2.61, 15.43], [2.61, 10.95, 15.45], [0.0, 7.1, 15.96], [0.85, 9.9, 15.97], [2.54, 15.49, 15.97], [3.39, 1.52, 15.97], [1.68, 12.7, 15.97], [4.21, 4.32, 15.98], [2.48, 3.33, 16.44], [4.15, 8.83, 16.48], [0.97, 14.57, 16.54], [0.06, 11.54, 16.54], [1.76, 0.56, 16.7], [3.45, 6.06, 16.74], [-0.0, 16.26, 17.19], [2.54, 7.86, 17.21], [1.71, 5.07, 17.21], [0.86, 2.29, 17.22], [3.39, 10.67, 17.22], [0.92, 6.79, 17.76], [4.29, 1.19, 17.74], [1.82, 9.67, 17.84], [0.13, 4.08, 17.84], [2.4, 12.43, 17.84], [3.31, 15.32, 17.92], [0.82, 11.42, 18.44], [4.24, 5.85, 18.47], [1.68, 14.24, 18.44], [2.54, 0.28, 18.49], [0.77, 15.98, 18.97], [3.24, 7.61, 19.12], [4.16, 10.55, 19.08], [1.55, 1.98, 19.12], [2.47, 4.9, 19.16], [0.02, 13.24, 19.11], [2.55, 9.4, 19.74], [3.37, 12.21, 19.7], [5.04, 1.05, 19.68], [0.85, 3.81, 19.75], [4.2, 15.02, 19.73], [1.68, 6.61, 19.74], [5.02, 5.63, 20.21], [1.6, 11.15, 20.23], [3.46, 0.14, 20.27], [2.54, 13.91, 20.2], [4.24, 2.85, 20.38], [0.86, 8.38, 20.41], [2.56, 1.79, 20.96], [5.04, 10.18, 20.94], [4.21, 7.39, 20.95], [3.38, 4.59, 20.98], [0.81, 12.95, 20.85], [3.5, 9.15, 21.48], [1.8, 3.49, 21.49], [4.3, 11.95, 21.49], [2.67, 6.33, 21.54], [-0.01, 14.63, 21.43], [1.96, 0.81, 33.59], [4.49, 0.8, 33.23], [3.22, 2.9, 33.19], [3.22, 15.48, 32.54], [3.2, 1.43, 31.13], [0.71, 0.18, 31.14], [3.23, 15.48, 29.8], [3.22, 2.9, 29.1], [4.49, 0.8, 29.08], [1.96, 0.8, 28.37], [4.51, 16.2, 27.08], [1.96, 14.77, 27.07], [1.88, 0.98, 25.7], [4.45, 0.92, 25.02], [3.13, 3.11, 24.79], [2.26, 15.5, 22.46], [3.34, 1.62, 22.83], [0.82, 0.86, 21.52], [4.49, 5.0, 33.59], [1.96, 5.0, 33.23], [0.69, 7.09, 33.19], [0.69, 2.9, 32.54], [0.66, 5.62, 31.13], [3.25, 4.37, 31.14], [0.69, 2.9, 29.8], [0.69, 7.09, 29.1], [1.96, 5.0, 29.08], [4.49, 5.0, 28.37], [1.93, 3.58, 26.98], [4.5, 2.35, 27.0], [4.69, 4.89, 25.66], [1.51, 5.04, 23.67], [0.73, 6.98, 25.02], [0.73, 2.67, 23.92], [0.24, 7.1, 22.66], [4.13, 4.5, 22.87], [1.96, 9.19, 33.59], [4.49, 9.19, 33.23], [3.22, 11.29, 33.19], [3.22, 7.09, 32.54], [3.2, 9.82, 31.13], [0.71, 8.56, 31.14], [3.23, 7.09, 29.8], [3.22, 11.29, 29.1], [4.49, 9.19, 29.08], [1.96, 9.19, 28.37], [4.44, 7.67, 26.98], [2.01, 6.43, 27.04], [2.06, 9.04, 25.64], [4.56, 9.05, 24.7], [2.1, 13.28, 24.99], [3.13, 6.93, 24.24], [3.24, 10.9, 23.78], [1.0, 9.76, 22.67], [4.49, 13.38, 33.59], [1.96, 13.38, 33.23], [0.69, 15.48, 33.19], [0.69, 11.29, 32.54], [0.66, 14.01, 31.13], [3.25, 12.75, 31.14], [0.69, 11.29, 29.8], [0.69, 15.48, 29.1], [1.96, 13.38, 29.08], [4.49, 13.38, 28.37], [1.88, 11.89, 27.09], [4.42, 10.51, 26.98], [3.26, 15.48, 24.94], [0.77, 15.48, 24.87], [4.53, 16.32, 23.0], [0.67, 11.34, 24.8], [1.81, 12.78, 22.58], [4.42, 13.46, 23.79]], "largest_force_eV_per_A": 0.03}, "notes_on_the_results": {"warnings": ["The joined cell has rearranged, moving an atom of Al in CuAl₂ by 2.5 Å, and another search could end elsewhere."]}, "run_times": ["structure search with the learned potential PET-MAD and D3 (204 atoms): 965 s on 16 vCPUs (AMD EPYC).", "r²SCAN+rVV10 relaxation of a slab in our DFT code, 7 runs (72 to 204 atoms): 50 to 1,296 s each on 16 vCPUs (AMD EPYC, Intel Xeon).", "r²SCAN+rVV10 single point of a slab in our DFT code, 7 runs (72 to 204 atoms): 23 to 430 s each on 16 vCPUs (AMD EPYC)."]}